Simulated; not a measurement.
{"formula": "SiO2", "space_group": "P2_12_12_1", "property": "refractive index and optical absorption", "method": {"name": "r²SCAN by independent particles, moved to HSE06's gap, without excitons, local fields, phonons or spin–orbit coupling", "program": "dft", "known_error": "In our tests on 54 crystals with direct gaps over 1.2 eV, it missed the refractive index measured below the gap by 3% on average, while Abbe numbers were about a quarter too high, and absorption near the edge was often only half the measured."}, "notes": ["The onsets share the error of HSE06's gap. In our tests on 19 crystals other than halides to which it gave over 6 eV, HSE06 missed the measured gap, mostly an edge of absorption, by 0.65 eV on average, and was usually too narrow.", "The remaining notes are on the crystal's structure and ground state.", "A real form can lie above another if it is made at high pressure or temperature. DFT can also misrank two forms, as r²SCAN puts rutile above anatase, and hcp Co above bcc.", "The gap in r²SCAN is typically 20 to 30% too narrow, by our tests."], "caution": "The crystal's structure or ground state is in some doubt; see the notes after the results.", "values": {"refractive_index_at_long_wavelengths": 1.45, "electronic_permittivity": 2.1, "refractive_index_at_589_nm": 1.46, "birefringence_at_long_wavelengths": 0.002, "birefringence_at_589_nm": 0.002, "abbe_number": 90, "onset_of_direct_absorption_at_1_per_μm_eV": 9.14, "onset_above_band_gap_eV": 1.64, "onset_of_direct_absorption_at_10_per_μm_eV": 9.56, "direct_absorption_at_589_nm_per_μm": 0, "efficiency_of_an_ideal_solar_cell_0.5_μm_thick_by_direct_absorption_percent": 0.0}, "measured": ["Measured on SiO2 (amorphous): electronic permittivity 2.25.", "Measured on SiO2 (amorphous): electronic permittivity 2.1.", "Measured on SiO2 (amorphous, fused quartz): refractive index 1.46 (visible).", "Measured on SiO2 (quartz, P3121): refractive index 1.54 (rounded).", "Measured on SiO2 (amorphous): refractive index 1.46 (infrared).", "Measured on SiO2 (quartz, P3121): size of the birefringence 0.009 (approximate value).", "Measured on SiO2 (phase not stated): size of the birefringence 0.009.", "Measured on SiO2 (quartz, P3121): size of the birefringence 0.00911 (single crystal, at 589 nm)."], "structure": {"cell": {"a": 4.929, "b": 8.3, "c": 26.396}, "sites": [["Si", "4a", 0.0096, 0.1856, 0.028], ["Si", "4a", -0.0101, 0.7972, 0.3606], ["Si", "4a", -0.0111, 0.8315, 0.6956], ["Si", "4a", 0.1523, 0.6715, 0.1379], ["Si", "4a", 0.1522, 0.7059, 0.806], ["Si", "4a", 0.1512, 0.8111, 0.0281], ["O", "4a", 0.1185, 0.5138, 0.8044], ["O", "4a", 0.0719, 0.7395, 0.0828], ["O", "4a", 0.1182, 0.4793, 0.1385], ["O", "4a", 0.1163, 0.0033, 0.0287], ["O", "4a", 0.0865, 0.7411, 0.4162], ["O", "4a", 0.0375, 0.2313, 0.515], ["O", "4a", 0.0789, 0.7804, 0.7516], ["O", "4a", 0.0363, 0.2527, 0.3192], ["O", "4a", 0.0364, 0.2842, 0.6505], ["O", "4a", 0.2463, 0.8192, 0.6579], ["O", "4a", 0.2467, 0.786, 0.3228], ["O", "4a", 0.2473, 0.6975, 0.5097]], "relaxed_in": "r²SCAN", "starting_structure": "a measured one from the Crystallography Open Database"}, "ground_state": {"method": "r²SCAN", "program": "dft", "energy_above_hull_meV_per_atom": 10, "magnetic_order": "none"}, "notes_on_the_results": {"notes": ["Every transition is moved up by 1.16 eV, which makes the least direct gap 7.50 eV, as in HSE06. That is also its band gap.", "The transition across r²SCAN's least direct gap, at Γ, is forbidden or nearly so: its Kane energy 2|p|²/m is under 0.01 eV. The first transition at that point whose mean Kane energy is 1 eV or more lies 1.74 eV higher.", "Direct absorption that is under 1 per μm, but can still matter in a thick piece, begins at the least direct gap of 7.50 eV.", "The polarisations' onsets lie close together: their spread, from where one reaches 1 per μm to where all do, is 0.04 eV.", "Up to 14 eV, the mean ε₂, smoothed by 0.1 eV, has a peak of 2.7 at 12.1 eV.", "The remaining notes are on the crystal's structure and ground state.", "The crystal lies 10 meV per atom above another structure of this formula, a measured one (COD 9005017) in space group P3_221."]}, "run_times": {"this_property": ["HSE06 single point with band energies (72 atoms, 6 k-points, bands at 7 k-points): 87 s on 32 vCPUs (AMD EPYC).", "r²SCAN single point with independent-particle optics (72 atoms, 18 k-points, 432 bands, k·p interpolation between the k-points): 3.3 min on 16 vCPUs (Intel Xeon).", "r²SCAN single point with independent-particle optics (72 atoms, 18 k-points, 1 k-point for the optics, 152 empty bands): 65 s on 16 vCPUs (AMD EPYC).", "Together these used 2.0 vCPU-hours."]}}